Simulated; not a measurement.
{"formula": "Ca3LaPt4", "space_group": "P4/mmm", "property": "optical response and colour of a metal", "method": {"name": "r²SCAN", "program": "dft", "known_error": "In our tests on 21 metals, its reflectance near 633 nm missed the measured one by 4 percentage points in the median, but by 19 to 28 in copper, TiN and AuAl₂, and in an earlier test by 38 in VN."}, "notes": ["The spectrum is that of independent particles, without local fields or spin–orbit coupling. The free electrons' damping isn't calculated, but taken as 0.1 eV. The transitions between bands are smeared by 0.1 eV, and their lifetimes, which would smooth peaks and dips, are left out.", "A reflectance is a flat surface's at normal incidence, and the colour is that of its mirror reflection in daylight. They and ε are means over polarisations. The film is free-standing and has that mean ε, and the sunlight is AM1.5G. The sphere is far smaller than the wavelength, and a value for a range is a mean over photon energy.", "r²SCAN misplaces the f levels of La, so the transitions from or to them are unreliable.", "The lowest plasmon is taken as the first energy at which ε₁ rises through zero with an ε₂ under 2, or under 5 if that zero is sharp. The strongest peak of energy loss can lie far higher. Over 8 eV ε₁ often grazes zero, so the plasmon can be many eV wide, and another zero could have counted. Its energy hasn't been tested against measurement."], "structure": {"cell": {"a": 4.984, "c": 7.004}, "sites": [["Ca", "1a", 0, 0, 0], ["Ca", "1b", 0, 0, 0.5], ["Ca", "1c", 0.5, 0.5, 0], ["La", "1d", 0.5, 0.5, 0.5], ["Pt", "4i", 0, 0.5, 0.2484]], "relaxed_in": "r²SCAN", "starting_structure": "a calculated one from the Alexandria database"}, "values": {"unscreened_plasma_energy_of_free_electrons_eV": 4.74, "least_unscreened_plasma_energy_over_polarisations_eV": 4.5, "polarisation_of_plasmon_and_onset": "none, as they are those of the mean ε", "lowest_plasmon_eV": 10.73, "interband_onset_eV": null, "reflectance_percent": {"450 nm": 48, "550 nm": 61, "633 nm": 65, "650 nm": 65}, "permittivity_at_633_nm": {"ε1": -10, "ε2": 19}, "interband_ε2": {"0.5 eV": 23, "0.75 eV": 13, "1 eV": 22, "1.25 eV": 30, "1.5 eV": 29, "2 eV": 18, "3 eV": 7.9, "5 eV": 7.1}, "plasmonic_quality_−ε1/ε2_at_633_nm": 0.53, "colour_CIELAB": {"L*": 82, "a*": -1, "b*": 11, "C*": 11}, "sunlight_absorbed_by_an_opaque_piece_percent": 40, "daylight_through_a_10_nm_film_percent": 30, "width_of_hyperbolic_range_eV": 0.0, "absorption_of_a_small_sphere_in_water_um2_per_um3": {"400 to 700 nm": 24, "700 to 1350 nm": 4.9}, "mean_interband_ε2_from_800_to_2500_nm": 23}, "ground_state": {"method": "r²SCAN", "program": "dft", "energy_above_hull_meV_per_atom": 38, "magnetic_order": "none"}, "notes_on_the_results": {"notes": ["The free electrons' plasma energy is 4.74 eV (4.9 across c and 4.5 along c). The mean ε₁ first rises through zero at 0.93 eV, but with an ε₂ of 22 that is too damped to count as a plasmon. The lowest zero that is sharp, or has little loss, is the plasmon at 10.73 eV.", "Up to 8 eV, the mean ε₂ of the transitions between bands has a local peak of 30 at 1.4 eV. It is already over 1 at 0.3 eV, the lowest energy that is looked at, so no onset is given. A clear window, in which it stays under 1 just above the plasmon, is looked for only where the plasmon lies under 5 eV.", "At 633 nm, depending on the polarisation, it reflects 66% across c and 62% along c, a contrast of 4 points.", "The absorption of a small sphere of it in water has no strong, clear peak between 0.5 and 5 eV, but rises to 53 μm² per μm³ by 5 eV. The sphere's plasmon needs ε₁ near −3.5 and a small ε₂.", "From 3.53 eV to 3.66 eV, ε₁ is negative for one polarisation and positive for another, and that is the widest of several such stretches. But to count as hyperbolic it has to be larger in size than ε₂ in both, and no such range is 0.05 eV wide. Within that stretch it comes nearest at 3.56 eV, where ε is 0.07 + 7.1i across c and −0.74 + 6.8i along c."]}, "run_times": {"this_property": ["r²SCAN single point with independent-particle optics (8 atoms, 360 k-points, 180-point k-mesh for the optics, 156 bands, k·p interpolation between the k-points): 77 s on 4 vCPUs (AMD EPYC)."]}}